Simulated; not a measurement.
{"reaction": "SiH3(NiPr2) → SiH3(NHiPr) + propene", "what": "Loss of an alkene from NiPr2 in (diisopropylamino)silane (DIPAS), in the gas", "ligands": {"NiPr2": "diisopropylamido", "NHiPr": "isopropylamido"}, "about": "Each species is calculated as one uncharged molecule in vacuum, in its lowest form found, whatever its form in a real solid, liquid or vapour. Molecules are chosen to fill series, and some have never been made.", "series": ["Loss of an alkene from NiPr2 in MH3(NiPr2), in the gas", "Loss of an alkene from X in SiH3X, in the gas", "Loss of an alkene from NiPr2 in Si(NiPr2)Z3, in the gas"], "method": {"program": "The DFT code, in Gaussian basis sets, with all electrons and scalar relativity (X2C).", "structures": "Shapes, conformers and spins were searched with the learned potential OrbMol-v2. The lowest few of each spin were then relaxed in PBE0-D3(BJ), which also gave the harmonic vibrations. That used x2c-TZVPPall on C and H, and the energies' basis on other atoms.", "energies": "Single points on those structures, each with a search for lower electronic states, in x2c-TZVPPall (quadruple zeta from K on) with added diffuse functions, and with no counterpoise correction. Open shells are unrestricted, and so is a singlet where that lowers it. Each species has the spin that is lowest in ωB97M-V, which is the main method. ωB97M(2) is a double hybrid.", "CCSD(T)": "On restricted Hartree–Fock orbitals, in x2c-TZVPPall, plus MP2's change on going to x2c-QZVPPall with added diffuse functions. Hf to Hg instead have cc-pwCVTZ-PP and cc-pwCVQZ-PP, with core potentials. The valence is correlated, with any shells just under it, and the rest is frozen. It isn't extrapolated to a complete basis.", "thermal_terms": "An ideal gas at 1 bar, of rigid rotors with PBE0-D3(BJ)'s unscaled harmonic vibrations. The entropy of modes under about 100 cm⁻¹ is damped by Grimme's formula. Only one conformer counts, so entropies and free energies of floppy molecules are rough. All the methods share these terms, and the spin–orbit shift.", "charges_and_bond_orders": "Intrinsic charges and spin populations come from the DFT code's own form of intrinsic atomic orbitals, and bond orders are Wiberg–Mayer indices in similar orbitals.", "spin_orbit_coupling": "Only degenerate radicals' first-order lowering is counted, from their PBE0 orbitals, or for a free atom from the DFT code's built-in PBE atom."}, "check_against_measurements": "This kind of step is unchecked, as the check had no such case. On 16 measured enthalpies of reductive elimination (of H2, CH4, SiH4 or a halogen, mostly from groups 13 and 14), ωB97M-V is off by a mean of 11 kJ/mol (3.7%), and passes the marks that were set beforehand.", "check_of_the_search": "Of 139 random reactions that were searched again, with 2.5 times the effort and other random starts, 0 of 263 species and 2 of 32 saddles came out over 4 kJ/mol lower. The largest fall in a barrier was 41 kJ/mol (13%). The reaction enthalpies moved by a mean of 0.1 kJ/mol (0.04%). That leaves out 1 whose repeat hadn't ended.", "products_less_reactants": {"enthalpy_at_298_K_kJ_per_mol": {"ωB97M-V": 63.0, "PBE0-D3(BJ)": 71.2, "r²SCAN-D4": 62.2, "ωB97M(2)": 64.3, "CCSD(T)": 60.8}, "agreement": "The 5 values agree on its sign. They span 10 kJ/mol, or 17% of ωB97M-V's.", "its_parts_kJ_per_mol": {"ωB97M-V electronic energy": 73.2, "spin–orbit shift": 0.0, "PBE0-D3(BJ) zero-point energy": -13.3, "heating to 298 K": 3.1}, "PBE0-D3(BJ)_entropy_at_298_K_J_per_mol_K": 190, "ωB97M-V_Gibbs_energy_at_1_bar_kJ_per_mol": {"298 K": 6, "500 K": -33, "700 K": -72}, "D3(BJ)_dispersion's_part_of_PBE0's_value_kJ_per_mol": 20.0}, "barrier": {"path": "One step, in the reactant's spin, in which a hydrogen moves from the alkyl group's second carbon to the ligand's donor atom, whose bond to that group breaks. No other mechanism was searched, and one may be faster.", "search": "It's the lowest found in 24 tries with the learned potential OrbMol-v2, refined in PBE0-D3(BJ). Only the potential's own saddle, which lies close by, was followed downhill to both sides.", "check_against_measurements": "This kind of step is unchecked, as the check had no such case. A check on 9 measured activation energies (of β-hydride elimination from alkyls of B, Al and Ga, and of the decay of SiH4, Si2H6 and GeH4) missed its marks, as only 5 gave a saddle in PBE0. With ωB97M-V added for such saddles, 9 of the same cases give one, and ωB97M-V is off by a mean of 10 kJ/mol (6.3%), and most on Si2H6, whose saddle lies under its products. Its changes between like molecules are 83% off, and too few are clear for a verdict.", "from_the_separate_reactants_to_the_saddle_without_tunnelling": {"enthalpy_at_298_K_kJ_per_mol": {"ωB97M-V": 285.4, "PBE0-D3(BJ)": 277.8, "r²SCAN-D4": 269.5, "ωB97M(2)": 286.7, "CCSD(T)": 285.6}, "agreement": "The 5 values agree on its sign. They span 17 kJ/mol, or 6% of ωB97M-V's.", "its_parts_kJ_per_mol": {"ωB97M-V electronic energy": 303.5, "spin–orbit shift": 0.0, "PBE0-D3(BJ) zero-point energy": -17.8, "heating to 298 K": -0.2}, "PBE0-D3(BJ)_entropy_at_298_K_J_per_mol_K": -3, "ωB97M-V_Gibbs_energy_at_1_bar_kJ_per_mol": {"298 K": 286, "500 K": 286, "700 K": 286}, "D3(BJ)_dispersion's_part_of_PBE0's_value_kJ_per_mol": -1.4}, "saddle_in_PBE0-D3(BJ)": {"imaginary_wavenumber_cm⁻¹": 1250, "breaking": [{"bond": "C–H", "length_Å": 1.666, "order": 0.28}, {"bond": "N–C", "length_Å": 1.687, "order": 0.72}], "forming": [{"bond": "N–H", "length_Å": 1.152, "order": 0.56}], "moving_hydrogen's_intrinsic_charge_e": 0.3, "centre's_intrinsic_charge_e": 0.72, "atoms_Å": "Si 0.000 0.000 0.000; H -0.318 -0.834 -1.183; H -0.602 1.343 -0.138; H -0.535 -0.652 1.218; C 2.549 -2.078 -0.227; C 2.610 -0.850 0.661; C 2.302 -1.176 2.111; N 1.756 0.245 0.152; C 2.570 1.114 -1.043; C 1.631 1.468 -2.168; C 3.076 2.208 -0.211; H 1.564 -2.550 -0.181; H 2.757 -1.833 -1.269; H 3.285 -2.815 0.101; H 3.625 -0.434 0.628; H 1.319 -1.635 2.226; H 2.338 -0.276 2.726; H 3.045 -1.879 2.493; H 3.304 0.375 -1.368; H 0.913 2.228 -1.855; H 1.088 0.612 -2.579; H 2.226 1.900 -2.974; H 2.086 1.212 0.685; H 4.143 2.198 -0.006; H 2.708 3.196 -0.478"}}, "rates": {"method": "Transition-state theory for this one path, with no tunnelling or recrossing. It's capped where the step or its reverse would outrun the collisions of hard spheres 5 Å across. It's the forward rate alone, in the high-pressure limit, so a small molecule at a reactor's pressure can be far slower, and a surface far faster. The rates aren't checked against measurements, and an error of 10 kJ/mol changes one 8-fold at 300 °C. The methods share their entropies, whose error can be tenfold too, and isn't in the spread.", "200 °C": {"log10_of_the_rate_per_s": {"ωB97M-V": -18.6, "PBE0-D3(BJ)": -17.8, "r²SCAN-D4": -16.9, "ωB97M(2)": -18.8, "CCSD(T)": -18.6}, "spread_across_methods_in_powers_of_ten": 1.9, "in_ωB97M-V": {"set_by": "the saddle", "ΔH_kJ_per_mol": 286, "log10_of_the_prefactor_of_exp(−ΔH/RT)_per_s": 12.9}}, "300 °C": {"log10_of_the_rate_per_s": {"ωB97M-V": -13.0, "PBE0-D3(BJ)": -12.3, "r²SCAN-D4": -11.6, "ωB97M(2)": -13.1, "CCSD(T)": -13.0}, "spread_across_methods_in_powers_of_ten": 1.6, "in_ωB97M-V": {"set_by": "the saddle", "ΔH_kJ_per_mol": 286, "log10_of_the_prefactor_of_exp(−ΔH/RT)_per_s": 13.1}}, "400 °C": {"log10_of_the_rate_per_s": {"ωB97M-V": -9.0, "PBE0-D3(BJ)": -8.5, "r²SCAN-D4": -7.8, "ωB97M(2)": -9.1, "CCSD(T)": -9.1}, "spread_across_methods_in_powers_of_ten": 1.3, "in_ωB97M-V": {"set_by": "the saddle", "ΔH_kJ_per_mol": 286, "log10_of_the_prefactor_of_exp(−ΔH/RT)_per_s": 13.2}}}, "species": [{"species": "SiH3(NiPr2)", "name": "(diisopropylamino)silane (DIPAS)", "formula": "C6H17NSi", "spin": "singlet", "starts_relaxed": {"by the learned potential": 32, "by DFT, until clearly higher": 2}, "in_PBE0-D3(BJ)": {"bonds_to_the_centre": [{"ligand": "H", "count": 2, "distances_Å": {"Si–H": 1.496}, "bond_order": 0.89, "relaxed_force_constant_N_per_m": 265, "ligand's_intrinsic_charge_e": -0.17}, {"ligand": "H", "count": 1, "distances_Å": {"Si–H": 1.486}, "bond_order": 0.94, "relaxed_force_constant_N_per_m": 278, "ligand's_intrinsic_charge_e": -0.14}, {"ligand": "NiPr2", "count": 1, "distances_Å": {"Si–N": 1.716}, "bond_order": 0.9, "relaxed_force_constant_N_per_m": 426, "ligand's_intrinsic_charge_e": -0.32}], "angles_degrees": {"H–Si–H": [107, 110], "H–Si–N": [108, 110, 115]}, "centre's_charge_e": {"intrinsic": 0.76, "Bader": 2.83}, "dipole_moment_D": 1.33, "highest_filled_level_eV": -6.21, "orbital_gap_eV": 5.99, "zero_point_energy_kJ_per_mol": 578.1, "entropy_at_298_K_J_per_mol_K": 434, "strongest_harmonic_infrared_bands_[cm⁻¹,km/mol]": [[972, 317], [1230, 185], [2152, 162], [2212, 210], [3123, 121]], "atoms_Å": "Si 0.000 0.000 0.000; H -0.623 -0.753 -1.132; H -0.456 1.410 -0.116; H -0.522 -0.604 1.254; C 2.022 -2.450 0.232; C 2.494 -1.065 0.655; C 2.511 -0.926 2.171; N 1.716 0.002 0.026; C 2.427 0.915 -0.865; C 3.494 1.716 -0.129; C 2.999 0.220 -2.096; H 0.997 -2.633 0.566; H 2.048 -2.557 -0.853; H 2.651 -3.228 0.672; H 3.524 -0.954 0.304; H 1.504 -1.030 2.580; H 2.892 0.053 2.463; H 3.140 -1.694 2.628; H 1.678 1.633 -1.218; H 4.287 1.069 0.253; H 3.057 2.252 0.714; H 3.959 2.442 -0.800; H 2.214 -0.308 -2.641; H 3.460 0.944 -2.771; H 3.768 -0.507 -1.821"}}, {"species": "SiH3(NHiPr)", "name": "(isopropylamino)silane", "formula": "C3H11NSi", "spin": "singlet", "starts_relaxed": {"by the learned potential": 24, "by DFT, until clearly higher": 3}, "in_PBE0-D3(BJ)": {"bonds_to_the_centre": [{"ligand": "H", "count": 2, "distances_Å": {"Si–H": 1.485}, "bond_order": 0.96, "relaxed_force_constant_N_per_m": 283, "ligand's_intrinsic_charge_e": -0.13}, {"ligand": "H", "count": 1, "distances_Å": {"Si–H": 1.495}, "bond_order": 0.89, "relaxed_force_constant_N_per_m": 266, "ligand's_intrinsic_charge_e": -0.17}, {"ligand": "NHiPr", "count": 1, "distances_Å": {"Si–N": 1.714}, "bond_order": 0.91, "relaxed_force_constant_N_per_m": 410, "ligand's_intrinsic_charge_e": -0.34}], "angles_degrees": {"H–Si–H": [107, 108, 111], "H–Si–N": [107, 109, 116]}, "centre's_charge_e": {"intrinsic": 0.79, "Bader": 2.83}, "dipole_moment_D": 1.26, "highest_filled_level_eV": -6.77, "orbital_gap_eV": 6.54, "zero_point_energy_kJ_per_mol": 355.5, "entropy_at_298_K_J_per_mol_K": 360, "strongest_harmonic_infrared_bands_[cm⁻¹,km/mol]": [[962, 179], [986, 123], [2158, 162], [2208, 95], [2225, 123]], "atoms_Å": "Si 0.000 0.000 0.000; H -0.281 -1.399 0.411; H -0.510 0.179 -1.394; H 1.464 0.254 -0.050; C -1.567 3.186 0.318; C -0.533 2.478 1.185; C -0.554 3.004 2.610; N -0.694 1.033 1.180; H -1.394 4.264 0.294; H -1.541 2.811 -0.706; H -2.572 3.015 0.714; H 0.460 2.680 0.764; H 0.217 2.522 3.211; H -0.397 4.084 2.635; H -1.524 2.799 3.074; H -1.534 0.726 1.646"}}, {"species": "propene", "name": "propene", "formula": "C3H6", "smiles": "C=CC", "spin": "singlet"}], "run_times": ["search over shapes, conformers and spins, with the learned potential OrbMol-v2, 3 runs (9 to 25 atoms): 18 to 113 s each on 4 vCPUs (AMD EPYC).", "PBE0-D3(BJ) relaxations and vibrations, in the DFT code (25 atoms): 75 s on 8 vCPUs (AMD EPYC).", "single points in four functionals, with PBE0's charges and bond orders, in the DFT code, 2 runs (25 atoms): 105 to 120 s each on 8 vCPUs (AMD EPYC).", "PBE0-D3(BJ) relaxations and vibrations, in the DFT code, 2 runs (9 to 16 atoms): 12 to 50 s each on 4 vCPUs (AMD EPYC).", "single points in four functionals, with PBE0's charges and bond orders, in the DFT code, 2 runs (9 to 16 atoms): 27 to 74 s each on 4 vCPUs (AMD EPYC).", "CCSD(T) in a triple-zeta basis, and MP2 in a quadruple-zeta one, in the DFT code, 2 runs (25 atoms): 213 to 220 s each on 32 vCPUs (AMD EPYC).", "CCSD(T) in a triple-zeta basis, and MP2 in a quadruple-zeta one, in the DFT code (16 atoms): 45 s on 16 vCPUs (AMD EPYC).", "CCSD(T) in a triple-zeta basis, and MP2 in a quadruple-zeta one, in the DFT code (9 atoms): 7 s on 8 vCPUs (AMD EPYC).", "search for the saddle point, with the learned potential OrbMol-v2 (25 atoms): 517 s on 4 vCPUs (AMD EPYC).", "PBE0-D3(BJ) saddle search and vibrations, in the DFT code (25 atoms): 94 s on 8 vCPUs (AMD EPYC)."]}